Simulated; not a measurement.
{"formula": "Ti0.25Re0.75", "space_group": "P6_3/mmc", "property": "random alloy", "of": {"alloy": "Ti1-xRex", "x": 0.75}, "method": {"name": "r²SCAN on a special quasirandom cell of 60 atoms, at 0 K and without the entropy of mixing", "program": "The DFT code, and icet 4.0 for the arrangement", "known_error": "In our tests on six alloys of two metals, the mixing energy missed the measured or fitted one by 17 meV per atom on average, and by 48 in Cu–Au."}, "notes": ["Neither end member was found to have moments, and the cell was calculated without spin.", "The distances are means over each shared site's 12 nearest atoms in the structure that is given, and leave out any bond that the cell has formed since.", "The formation energy is relative to ω-Ti (lower in r²SCAN than its usual form) and hcp Re."], "caution": "Some of these results are doubtful; see the notes after them.", "values": {"mixing_energy_meV_per_atom": -192.6, "interaction_parameter_eV_per_shared_site": -1.027, "formation_energy_eV_per_atom": -0.189, "density_g_per_cm3": 16.91, "volume_Å3_per_atom": 14.89, "volume_above_vegards_law_percent": -0.9, "mean_lengths_of_the_given_structures_bonds_Å": {"Ti–Ti": 2.87, "Ti–Re": 2.81, "Re–Re": 2.83}}, "structure": {"cell": {"a": 2.826, "c": 4.392}, "sites": [[{"Ti": 0.25, "Re": 0.75}, "2c", "1/3", "2/3", 0.25]], "relaxed_in": "r²SCAN", "starting_structure": "one between the relaxed Ti and Re, both begun in the structure of Ti, which is a measured one from the Crystallography Open Database"}, "ground_state": {"method": "r²SCAN", "program": "dft", "energy_above_hull_meV_per_atom": 143}, "notes_on_the_results": {"notes": ["The cell didn't keep the structure that is given, since the atoms of one kind of site moved 0.42 Å together, its atoms lie 0.39 Å (rms) from their sites and it was strained by 11%, so its values are those of a distorted form.", "Among measured and predicted phases the hull is of Ti5Re24 (I-43m) and Ti3Re5 (Im-3m), and lies 336 meV per atom below the end members in this structure, from which the mixing energy is taken.", "The mixing energy takes the end members on the cell's own k-points, and would be −192.6 meV per atom with them on their usual meshes. In our tests on small cells of metals, the k-points left errors of up to 4 meV per atom in the mixing energy.", "The structure is the supercell's average, in Ti's symmetry, and the atoms lie up to 0.57 Å from its sites. A learned potential took the relaxation's first steps, and DFT finished it.", "Another structure of this formula, one from OQMD in space group Immm, lies 89 meV per atom below the crystal. That structure has a formation energy of −0.278 eV per atom and 14.8 Å³ per atom, and is listed with 4 atoms in its primitive cell. On its own mesh of k-points, that structure's gap is zero in r²SCAN."]}, "run_times": {"this_property": ["r²SCAN single point, 8 runs (2 atoms): from 1 s (1,764 k-points, light settings) to 21 s (3,750 k-points) on 4 vCPUs, summing to 76 s.", "r²SCAN single point (60 atoms, 5×5×5 k-mesh): 18 min on 16 vCPUs (AMD EPYC).", "r²SCAN relaxation, 4 runs (2 atoms): from 9 s (3,179 k-points, 5 steps) to 38 s (7,406 k-points, 4 steps) on 4 vCPUs, summing to 99 s.", "r²SCAN relaxation (60 atoms, 48 k-points, 4 steps): 21 min on 16 vCPUs (AMD EPYC).", "r²SCAN single point with band energies, 2 runs (2 atoms): 3 s (1,521 k-points, bands at 424 k-points) and 9 s (1,764 k-points, bands at 502 k-points) on 4 vCPUs (AMD EPYC).", "The learned potential PET-MAD, first guess at the structure, which DFT may not use (2 atoms): 13 s on 4 vCPUs (AMD EPYC).", "The learned potential PET-MAD, relaxations of the shaken end members, with the choice of their supercell (60 atoms): 31 s on 4 vCPUs (AMD EPYC).", "icet and the learned potential PET-MAD, search for a special quasirandom structure, and its relaxation to start DFT from (60 atoms): 79 s on 4 vCPUs (AMD EPYC).", "r²SCAN relaxation, unconverged (60 atoms, 48 k-points, 6 steps): 41 min on 16 vCPUs (AMD EPYC).", "Together these used 22 vCPU-hours.", "Its runs, timed or not, include those on its pure end members."]}}